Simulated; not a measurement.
{"material": "ZnO with Si on 4.17% of the cation sites and compensating vacancies on 4.17% of the cation sites, stress-free", "series": ["ZnO with n Si on cation sites and n cation vacancies, in a cell of 48 formula units, stress-free: the number n changes", "ZnO with 2 X on cation sites and 2 cation vacancies, in a cell of 48 formula units, stress-free: the element X changes"], "method": "Plane-wave PAW DFT in our DFT code, with static nuclei, in a neutral periodic cell of 48 formula units, Zn44Si2O48. Structures were searched with the learned potential PET-MAD, which also proposed the steps, and relaxed on r²SCAN+rVV10's forces at the k-point (¼, ¼, ¼). Values in r²SCAN, PBEsol and LDA are each relaxed again in that functional, on its own lattice, and HSE06's are single points on the r²SCAN+rVV10 structures. Energies, gaps and charges are taken on four k-points that include Γ, after a search for lower electronic states, which also tries spin in the main method, and in the others if the gap is narrow. A gap is between the last filled and the first empty level there, a defect's included. The smooth cutoff is centred at 570 eV, or 510 eV in HSE06. The cell's size and c/a are free, and it keeps its hexagonal shape. The cations are in one fixed quasi-random arrangement. Coordinations are Hoppe's effective ones, with their weighted bond lengths. The dopants' and vacancies' sites aren't searched again in the reversed state, so it can differ in energy. Uniform reversal is a climbing elastic band on which the columns of atoms along c are held in step. The atoms are otherwise free. A barrier is its top over the starting state. That top wasn't tested for a second unstable direction, so a lower way may lie beside it. The polarisation is half the charge that a reversal moves along c, by Berry phases. Those phases, and the images' and the reversed state's energies, are at (¼, ¼, ¼). The steepest slope is the field along c at which the band's own path would run downhill throughout. Nothing is relaxed in a field, so it only estimates the intrinsic coercive field. Real films switch by nuclei and moving walls, at lower fields. The free path holds no atoms, and its barrier depends on the cell's size. It was searched with PET-MAD, on which its way between the saddles rests. The other methods have only the saddle that is highest in the main one.", "known_errors": ["The checks against measurements give mean differences, for r²SCAN+rVV10 unless another method is named. Our marks were set beforehand. A value's is in brackets, and changes between compositions or stresses have to be within 50% of their size, with 80% going the right way.", "The polarisation, against the remanent one of AlScN, AlBN, AlYN, AlGdN, GaScN and ZnMgO films: 7% off on 15 values (mark 10%); the changes are 37% off; 6 of 6 go the right way. This met our marks.", "The steepest slope of a uniform reversal's energy against its polarisation, in stress-free cells, against alloy films' coercive fields: 4.0 times as large on 9 values (mark 50%). This missed our marks. In clamped AlScN it's 6 times. Films switch by nuclei and moving walls.", "That slope's relative changes, against those of coercive fields: the changes are 39% off; 12 of 14 go the right way. This met our marks.", "Barriers have no measured values. Other dopants weren't checked, nor the effects of vacancies.", "VASP's r²SCAN+rVV10 differs by 1% on 6 barriers (of 228 meV per formula unit on average).", "In undoped crystals, on 24 barriers (of 409 meV per formula unit on average), the differences from the RPA are 3% for r²SCAN+rVV10, 4% for r²SCAN, 8% for PBEsol, 4% for LDA and 2% for HSE06.", "The free path is searched twice, the second time harder, and the lower sound one is kept. ", "Our DFT code warns that the Berry phases' mesh is coarse, but 2×2×4 k-points changed 7 polarisations by 0.2% at most.", "Another quasi-random arrangement of the dopants changed 12 uniform barriers by 4% on average, and 19 meV per formula unit at most."], "starting_state": {"r²SCAN+rVV10": {"a_A": 3.214, "c_A": 5.177, "c_over_a": 1.611, "mean_u": 0.3804, "least_and_most_buckling_of_a_column_A": [0.41, 0.81], "volume_per_cation_site_A3": 23.16, "by_element": {"Zn": {"coordination": 3.9, "bond_A": 1.962, "bader_charge_e": 1.29}, "Si": {"coordination": 3.9, "bond_A": 1.648, "bader_charge_e": 3.29}, "O": {"coordination": 3.6, "bond_A": 1.926, "bader_charge_e": -1.32}}}, "gap_eV": {"r²SCAN+rVV10": 1.16, "HSE06": 2.45}}, "uniform_reversal": {"by the layered hexagonal structure": {"motion": "Each buckled layer flattens, and buckles the other way.", "barrier_meV_per_formula_unit": {"r²SCAN+rVV10": 96.8, "r²SCAN": 108.2, "PBEsol": 105.5, "LDA": 104.1, "HSE06": 119.3}, "polarisation_uC_per_cm2": {"r²SCAN+rVV10": 85.9, "r²SCAN": 85.2, "PBEsol": 85.8, "LDA": 88.4}, "steepest_slope_as_a_field_there_and_back_MV_per_cm": {"r²SCAN+rVV10": [18.2, 18.1], "r²SCAN": [19.9, 19.9], "PBEsol": [19.4, 19.4], "LDA": [19.2, 19.1]}, "reversed_state's_energy_meV_per_formula_unit": {"r²SCAN+rVV10": 0.0, "r²SCAN": 0.0, "PBEsol": 0.0, "LDA": 0.0}, "r²SCAN+rVV10": {"anions'_mean_travel_against_the_cations_A": 1.247, "effective_charge_of_an_anion_over_that_travel_e": -1.99, "images": {"charge_switched_uC_per_cm2": [0.0, 5.4, 12.1, 21.9, 36.8, 57.9, 84.3, 111.5, 133.4, 149.1, 159.4, 166.3, 171.7], "energy_meV_per_formula_unit": [0.0, 6.0, 22.4, 47.5, 73.6, 91.6, 97.1, 92.6, 75.2, 49.0, 22.8, 6.1, 0.0], "largest_force_left_eV_per_A": 0.03}}, "top": {"r²SCAN+rVV10": {"a_A": 3.396, "c_A": 4.425, "c_over_a": 1.303, "mean_u": 0.498, "least_and_most_buckling_of_a_column_A": [-0.06, 0.07], "volume_per_cation_site_A3": 22.1, "by_element": {"Zn": {"coordination": 4.4, "bond_A": 2.016, "bader_charge_e": 1.31}, "Si": {"coordination": 4.2, "bond_A": 1.708, "bader_charge_e": 3.29}, "O": {"coordination": 4.0, "bond_A": 1.984, "bader_charge_e": -1.34}}}, "gap_eV": {"r²SCAN+rVV10": 1.32, "HSE06": 2.63}}}}, "lowest_free_path_found": {"search": "PET-MAD relaxed 10 paths, towards 1 reversed state. The one that was kept, by its r²SCAN+rVV10 top, began as the route by the layered hexagonal structure, taken by single columns. It has 20 high summits in PET-MAD, of which r²SCAN+rVV10 refined 2.", "barrier_meV_per_formula_unit": {"r²SCAN+rVV10": 41.1, "r²SCAN": 36.2, "PBEsol": 35.3, "LDA": 41.1, "HSE06": 29.5}, "r²SCAN+rVV10": {"barrier_eV_per_cell": 1.97, "barrier_over_the_lowest_uniform_one": 0.42, "columns_at_the_top": {"under a fifth of the way": 13, "on their way": 1, "over four fifths of the way": 10}}, "top": {"r²SCAN+rVV10": {"a_A": 3.239, "c_A": 5.202, "c_over_a": 1.606, "mean_u": 0.4831, "least_and_most_buckling_of_a_column_A": [-0.79, 0.8], "volume_per_cation_site_A3": 23.62, "by_element": {"Zn": {"coordination": 3.9, "bond_A": 1.959, "bader_charge_e": 1.3}, "Si": {"coordination": 4.0, "bond_A": 1.647, "bader_charge_e": 3.3}, "O": {"coordination": 3.5, "bond_A": 1.92, "bader_charge_e": -1.33}}}, "gap_eV": {"r²SCAN+rVV10": 1.23, "HSE06": 2.5}}}, "changes": {"from": "ZnO, stress-free", "the barrier to uniform reversal by the layered hexagonal structure, in meV per formula unit": {"r²SCAN+rVV10": -10.8, "r²SCAN": -10.6, "PBEsol": -16.2, "LDA": -20.3, "HSE06": -11.9, "methods_agree_on_the_sign": "yes"}, "the barrier on the lowest free path found, in meV per formula unit": {"r²SCAN+rVV10": -25.8, "r²SCAN": -25.7, "PBEsol": -24.5, "LDA": -26.1, "HSE06": -26.2, "methods_agree_on_the_sign": "yes"}, "the polarisation that reverses by the layered hexagonal structure, in μC/cm²": {"r²SCAN+rVV10": 0.5, "r²SCAN": 0.3, "PBEsol": 0.2, "LDA": 0.1, "methods_agree_on_the_sign": "too close to tell"}}, "r²SCAN+rVV10_structure_at_the_top_by_the_layered_hexagonal_structure": {"cell_A": [[10.189, 0.0, 0.0], [0.0, 11.765, 0.0], [0.0, 0.0, 8.85]], "fractional_positions": {"Zn": "0.9954 0.9976 0.9706; 0.1637 0.2503 0.9712; 0.9970 0.1645 0.2203; 0.1695 0.4187 0.2203; 0.9966 0.9974 0.4696; 0.1640 0.2473 0.4715; 0.9979 0.1643 0.7199; 0.1693 0.4174 0.7214; 0.0021 0.5022 0.9698; 0.1749 0.7498 0.9729; 0.0034 0.6691 0.2198; 0.1652 0.9173 0.2150; 0.0029 0.5022 0.4692; 0.1723 0.7546 0.4716; 0.0047 0.6691 0.7193; 0.1677 0.9197 0.7304; 0.3414 0.9968 0.9943; 0.5021 0.2501 0.9691; 0.3332 0.1725 0.2146; 0.5003 0.4208 0.2181; 0.4995 0.2459 0.4713; 0.3320 0.1644 0.7311; 0.4979 0.4162 0.7207; 0.3347 0.5073 0.9727; 0.5058 0.7540 0.9815; 0.3508 0.6747 0.2461; 0.3330 0.5003 0.4705; 0.3435 0.6719 0.7038; 0.4939 0.9129 0.7074; 0.6564 0.9948 0.9856; 0.8306 0.2491 0.9681; 0.6670 0.1663 0.2194; 0.8359 0.4192 0.2181; 0.6493 0.9919 0.4436; 0.8306 0.2480 0.4694; 0.6653 0.1592 0.7164; 0.8364 0.4163 0.7184; 0.6680 0.5020 0.9584; 0.8325 0.7471 0.9592; 0.8275 0.9119 0.2180; 0.6666 0.4945 0.4748; 0.8344 0.7490 0.4746; 0.6588 0.6697 0.6968; 0.8252 0.9168 0.7167", "Si": "0.3307 0.0043 0.4569; 0.6693 0.6622 0.2314", "O": "0.9967 0.9958 0.2231; 0.1641 0.2511 0.2213; 0.9980 0.1643 0.4684; 0.1672 0.4130 0.4710; 0.9966 0.9962 0.7152; 0.1657 0.2490 0.7195; 0.9986 0.1642 0.9698; 0.1683 0.4168 0.9687; 0.0019 0.5023 0.2191; 0.1712 0.7530 0.2240; 0.0030 0.6708 0.4643; 0.1856 0.9303 0.4709; 0.0014 0.5024 0.7178; 0.1686 0.7541 0.7181; 0.0035 0.6704 0.9728; 0.1704 0.9215 0.9735; 0.3194 0.0102 0.2589; 0.5002 0.2532 0.2217; 0.3294 0.1504 0.4715; 0.4999 0.4135 0.4656; 0.3241 0.0047 0.6876; 0.4971 0.2494 0.7166; 0.3329 0.1632 0.9740; 0.5027 0.4170 0.9712; 0.3346 0.5027 0.2187; 0.5288 0.7250 0.2088; 0.3271 0.6628 0.4720; 0.4710 0.9412 0.4786; 0.3350 0.5017 0.7225; 0.5063 0.7488 0.7384; 0.3372 0.6706 0.9747; 0.4937 0.9181 0.9489; 0.6726 0.0037 0.2169; 0.8327 0.2536 0.2165; 0.6653 0.1643 0.4689; 0.8357 0.4157 0.4664; 0.6628 0.9960 0.7113; 0.8318 0.2498 0.7190; 0.6651 0.1646 0.9650; 0.8344 0.4175 0.9681; 0.6707 0.5163 0.2156; 0.8142 0.7362 0.2162; 0.6807 0.6563 0.4288; 0.8293 0.9133 0.4636; 0.6671 0.5032 0.7142; 0.8298 0.7451 0.7148; 0.6756 0.6620 0.9991; 0.8311 0.9128 0.9695"}}, "run_times": ["one route's r²SCAN+rVV10 relaxations and elastic bands in our DFT code, with starts and steps from PET-MAD (94 atoms): 672 s on 8 vCPUs (AMD EPYC 9755).", "a search for paths with PET-MAD, and its r²SCAN+rVV10 saddles in our DFT code, 2 runs (94 atoms): 2,867 to 6,500 s each on 16 vCPUs (AMD EPYC 9755).", "r²SCAN+rVV10 single points in our DFT code, with a search for lower electronic states and Bader charges (94 atoms): 745 s on 8 vCPUs (AMD EPYC 9755).", "the phases, bands and saddle relaxed again in r²SCAN, in our DFT code, with steps from PET-MAD (94 atoms): 834 s on 8 vCPUs (AMD EPYC 9755).", "r²SCAN single points in our DFT code, with a search for lower electronic states (94 atoms): 161 s on 8 vCPUs (AMD EPYC 9755).", "the phases, bands and saddle relaxed again in PBEsol, in our DFT code, with steps from PET-MAD (94 atoms): 574 s on 8 vCPUs (AMD EPYC 9755).", "PBEsol single points in our DFT code, with a search for lower electronic states (94 atoms): 306 s on 8 vCPUs (AMD EPYC 9755).", "the phases, bands and saddle relaxed again in LDA, in our DFT code, with steps from PET-MAD (94 atoms): 508 s on 8 vCPUs (AMD EPYC 9755).", "LDA single points in our DFT code, with a search for lower electronic states (94 atoms): 254 s on 8 vCPUs (AMD EPYC 9755).", "HSE06 single points in our DFT code, with a search for lower electronic states (94 atoms): 40 s on one H100.", "r²SCAN+rVV10 single points in our DFT code, with a search for lower electronic states and Berry phases (94 atoms): 235 s on 8 vCPUs (AMD EPYC 9755).", "r²SCAN single points in our DFT code, with a search for lower electronic states and Berry phases (94 atoms): 216 s on 8 vCPUs (AMD EPYC 9755).", "PBEsol single points in our DFT code, with a search for lower electronic states and Berry phases (94 atoms): 184 s on 8 vCPUs (AMD EPYC 9755).", "LDA single points in our DFT code, with a search for lower electronic states and Berry phases (94 atoms): 142 s on 8 vCPUs (AMD EPYC 9755)."]}